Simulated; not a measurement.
{"formula": "RbY(TeO3)2", "space_group": "Pnma", "property": "an insulator's gap by GW with its levels iterated, and r²SCAN's screening held", "method": {"name": "evGW₀, starting from the crystal as relaxed in r²SCAN", "program": "VASP 6.6.1; our DFT code", "as_run": ["evGW₀, by VASP on top of our DFT code's G₀W₀, on the structure that r²SCAN relaxed in our DFT code, without spin–orbit coupling or phonons. The levels in G are iterated, while the orbitals and the screening stay r²SCAN's."], "by_quantity": ["band gap, least direct gap: evGW₀"], "in_general": "The quasiparticle levels are put back into the Green's function until they reproduce themselves, while the orbitals and the screening stay r²SCAN's. That suits s and p semiconductors, and fails where r²SCAN's bands are poor. Spin–orbit coupling and phonons are left out. On nine simple solids it missed measured gaps, with phonons' effect removed, by 0.1 eV on average and 0.4 at worst. Our DFT code calculates the first step and VASP the further cycles. Our own scripts extrapolate the first step in plane waves and k-points, add the cycles' change, and interpolate onto denser bands."}, "notes": ["evGW₀, by VASP on top of our DFT code's G₀W₀, on the structure that r²SCAN relaxed in our DFT code, without spin–orbit coupling or phonons. The levels in G are iterated, while the orbitals and the screening stay r²SCAN's."], "values": {"band_gap_by_evGW₀_in_eV": 5.62, "least_direct_gap_by_evGW₀_in_eV": 5.62}, "structure": {"cell": {"a": 13.821, "b": 6.062, "c": 8.679}, "sites": [["Rb", "4c", 0.1338, 0.25, 0.0045], ["Y", "4c", 0.4073, 0.25, 0.7875], ["Te", "4c", 0.1954, 0.25, 0.506], ["Te", "4c", 0.4232, 0.25, 0.2165], ["O", "4c", 0.3273, 0.25, 0.5571], ["O", "4c", 0.4778, 0.25, 0.0203], ["O", "8d", 0.0081, 0.5143, 0.8003], ["O", "8d", 0.1985, 0.0131, 0.3691]], "relaxed_in": "r²SCAN", "starting_structure": "a measured one from the Crystallography Open Database"}, "notes_on_the_results": {"notes": ["Band gap by evGW₀: 5.62 eV, direct, at Γ.", "Between the two edge states r²SCAN gives a gap of 3.50 eV, one step of GW from it gives 5.37 and evGW₀ gives 5.62.", "One step keeps only the share Z of the correction, 0.78 at the top and 0.82 at the bottom, and iterating the levels restores part of the rest.", "Convergence: the first step is our DFT code's, extrapolated in its k-mesh and basis, with a remainder that is fitted to higher cutoffs in small cells. What the cycles add to it is VASP's, on 2 k-points with the screening cut off at 100 eV. The numerical error is about ±0.10 eV, its largest part from the first step's extrapolations.", "Spin–orbit coupling changes r²SCAN's gap by under 0.02 eV, which isn't included."], "on_the_method": {"caveats": ["The numerical error is about ±0.10 eV, its largest part from the first step's extrapolations."], "uncertainty_of_the_calculation": {"band gap": "0.1 eV"}}}, "run_times": {"this_calculation": ["Our DFT code, G₀W₀@r²SCAN quasiparticle energies with their ground state, 3 runs (40 atoms): from 34 s (2 k-points, 1,827 bands, 100 eV screening cutoff) to 57 s (4 k-points, 1,827 bands, 100 eV screening cutoff) on 16 vCPUs, summing to 2.3 min.", "Our DFT code, G₀W₀@r²SCAN quasiparticle energies with their ground state, 3 runs (40 atoms): from 46 s (8 k-points, 1,827 bands, 100 eV screening cutoff) to 4.9 min (2 k-points, 7,099 bands, 260 eV screening cutoff) on 60 vCPUs (AMD EPYC), summing to 7.3 min.", "Our DFT code, r²SCAN single point with band energies (40 atoms, 12 k-points, bands at 2 k-points): 33 s on 4 vCPUs (Intel Xeon).", "Our DFT code, r²SCAN+SOC single point with band energies (40 atoms, 12 k-points, with a search for the band edges over many further k-points): 31 s on 16 vCPUs (AMD EPYC)."]}}